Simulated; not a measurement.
{"formula": "CrMoO4", "space_group": "Cmmm", "property": "phonon spectrum", "method": {"name": "harmonic phonons by finite displacements in r²SCAN+U", "program": "Our DFT code for the forces and phonopy 4.13 for the interpolation, with our own scripts for the force constants and sums", "known_error": "In our tests of r²SCAN, 11 of 136 crystals with a measured structure had an imaginary mode, and in 7 crystals whose lowest mode was at 20i to 73i cm⁻¹, VASP's lay within 9 cm⁻¹ of it."}, "notes": ["The force constants are from frozen waves at 9 distinct wavevectors, on a superlattice that is at least 9 Å across.", "The zone's boundary is listed only where a wave doubles the cell.", "The dispersion's lines are in the reciprocal axes of the conventional cell, and run from Γ up to the wave that doubles the primitive cell. A point with * is interpolated, which is least sure for the lowest branches, and can make a real mode imaginary. On a superlattice under 10 Å across, a low mode with * can be off by half or more, as one was in our test of HfVGe. Without the LO–TO splitting, its longitudinal modes may be too low at ζ = 0, and any interpolated point is less sure.", "A negative frequency is an imaginary one.", "Wavevectors q are in the reciprocal axes of the conventional cell.", "The remaining notes are on the crystal's structure and ground state.", "The gap in r²SCAN+U may be too narrow, but a U on Mo or W can also open a gap in a crystal that is really a metal.", "r²SCAN+U can choose the wrong magnetic order, or give one to a crystal that really has none."], "caution": "Some of these results are doubtful; see the notes after them.", "values": {"has_imaginary_modes": true, "most_imaginary_frequency_cm-1": -44, "most_imaginary_at": "q = (1, 0, 0)", "highest_frequency_cm-1": 801, "optical_frequencies_at_gamma_cm-1": [53, 162, 273, 326, 365, 376, 389, 424, 455, 518, 524, 533, 598, 652, 778], "frequencies_at_zone_boundary_cm-1": {"q = (1, 0, 0)": [-44, 94, 113, 179, 258, 271, 287, 333, 343, 444, 445, 455, 504, 519, 546, 615, 721, 781], "q = (1/2, 1/2, 0)": [41, 177, 191, 202, 219, 291, 295, 347, 351, 388, 438, 446, 506, 558, 610, 614, 761, 777], "q = (0, 0, 1/2)": [144, 212, 252, 291, 307, 308, 313, 342, 363, 383, 450, 464, 489, 559, 581, 597, 686, 729], "q = (1/2, 1/2, 1/2)": [146, 162, 211, 257, 295, 303, 314, 343, 386, 388, 436, 491, 507, 545, 611, 632, 644, 712], "q = (1, 0, 1/2)": [147, 178, 218, 228, 281, 306, 321, 328, 388, 389, 446, 487, 505, 523, 559, 586, 687, 749]}, "dispersion_cm-1": {"(ζ, 0, 0)": {"ζ = 0": [0, 0, 0, 53, 162, 273, 326, 365, 376, 389, 424, 455, 518, 524, 533, 598, 652, 778], "ζ = 1/4*": [30, 70, 115, 140, 183, 317, 328, 354, 365, 377, 434, 451, 524, 534, 575, 609, 666, 791], "ζ = 1/2*": [28, 113, 178, 224, 225, 279, 326, 351, 361, 388, 447, 450, 524, 537, 617, 622, 734, 782], "ζ = 3/4*": [-23, 120, 169, 189, 258, 266, 307, 333, 347, 431, 449, 452, 521, 543, 553, 620, 740, 781], "ζ = 1": [-44, 94, 113, 179, 258, 271, 287, 333, 343, 444, 445, 455, 504, 519, 546, 615, 721, 781]}, "(0, ζ, 0)": {"ζ = 0": [0, 0, 0, 53, 162, 273, 326, 365, 376, 389, 424, 455, 518, 524, 533, 598, 652, 778], "ζ = 1/4*": [-37, 35, 81, 99, 173, 285, 302, 360, 363, 391, 435, 455, 508, 515, 550, 603, 655, 787], "ζ = 1/2*": [18, 35, 137, 187, 196, 234, 299, 348, 349, 409, 443, 455, 501, 509, 560, 605, 679, 795], "ζ = 3/4*": [-34, 81, 151, 171, 232, 252, 295, 341, 342, 432, 444, 455, 505, 509, 555, 609, 710, 788], "ζ = 1": [-44, 94, 113, 179, 258, 271, 287, 333, 343, 444, 445, 455, 504, 519, 546, 615, 721, 781]}, "(0, 0, ζ)": {"ζ = 0": [0, 0, 0, 53, 162, 273, 326, 365, 376, 389, 424, 455, 518, 524, 533, 598, 652, 778], "ζ = 1/8*": [61, 66, 126, 181, 207, 286, 317, 363, 383, 417, 428, 446, 512, 530, 569, 602, 653, 772], "ζ = 1/4": [122, 122, 225, 238, 293, 299, 305, 332, 366, 398, 439, 471, 474, 548, 599, 638, 683, 763], "ζ = 3/8*": [152, 174, 274, 276, 286, 311, 325, 338, 353, 368, 453, 453, 474, 557, 588, 630, 692, 751], "ζ = 1/2": [144, 212, 252, 291, 307, 308, 313, 342, 363, 383, 450, 464, 489, 559, 581, 597, 686, 729]}}, "density_of_states": {"bin_width_cm-1": 50, "percent_of_modes": [0, 1, 5, 8, 8, 8, 14, 9, 7, 7, 9, 6, 6, 4, 4, 4, 0], "percent_imaginary": 0.1}, "mean_frequency_cm-1": null, "zero_point_energy_meV_per_atom": null, "vibrational_entropy_J_per_K_mol_atoms": null, "isochoric_heat_capacity_J_per_K_mol_atoms": null}, "structure": {"cell": {"a": 6.363, "b": 6.484, "c": 3.079}, "sites": [["Cr", "2a", 0, 0, 0], ["Mo", "2c", 0.5, 0, 0.5], ["O", "4h", 0.1997, 0, 0.5], ["O", "4i", 0, 0.3033, 0]], "relaxed_in": "r²SCAN+U (U = 1 eV on Cr and 2.7 eV on Mo)", "starting_structure": "a calculated one from the Materials Project"}, "ground_state": {"method": "r²SCAN+U", "program": "our DFT code", "energy_above_hull_meV_per_atom": 0, "magnetic_order": "ferromagnetic"}, "notes_on_the_results": {"notes": ["With so small a gap the electrons are smeared by 0.15 eV, as a metal's are, which can put some of them across it.", "The band gap in r²SCAN+U is too small for Born charges, so the LO–TO splitting is left out near Γ, and the top of each band of modes may be too low. So may the highest frequency, and any gap between the bands may be too wide or not be real.", "There are imaginary modes at 1 of the 9 wavevectors that were calculated. The lowest calculated mode is 44i cm⁻¹ at the zone-boundary point q = (1, 0, 0). It has 88% of its kinetic energy on Mo and 11% on O, and moves the atoms mostly along c. Mo moves furthest. So the crystal would distort at 0 K, unless zero-point motion prevents it. Heat can make such a structure stable, which harmonic phonons can't show.", "The sums over the modes don't count as values, since they need every mode to be real. With every imaginary mode taken as a real one of the same size, the sums over the zone give a mean frequency of 403 cm⁻¹, a zero-point energy of 75.0 meV per atom, and at 298 K an entropy of 15.4 and a heat capacity of 18.1 J/(K·mol of atoms).", "The forces are those of its calculated ferromagnetic order at 0 K.", "The remaining notes are on the crystal's structure and ground state.", "A U works against bonds between atoms of Mo or W, and favours moments in their place. In this crystal, atoms of Mo or W have moments, and their polyhedra share edges or faces. Not all such neighbours really bond. But if these do, their moments, their couplings and the gap may be false, and a form with shorter bonds may be more stable. An oxide may also seem much more stable than it is: of 36 with such moments, the U lowered the energy above the hull in 28, and by over 100 meV per atom in 11."]}, "run_times": {"this_property": ["Our DFT code, r²SCAN+U single point, 43 runs (spin-polarised): from 13 s (6 atoms, 1,536 k-points) to 2.5 min (24 atoms, 384 k-points) on 16 vCPUs (AMD EPYC), summing to 52 min.", "phonopy, phonon spectrum and thermal properties from given force constants (6 atoms): 2 s on 4 vCPUs (AMD EPYC).", "phonopy, phonon density of states from given force constants (6 atoms): 2 s on 4 vCPUs (AMD EPYC).", "phonopy, phonon dispersion from given force constants (6 atoms): 2 s on 4 vCPUs (AMD EPYC).", "Together these used 14 vCPU-hours."]}}